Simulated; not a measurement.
{"formula": "NiGeO3", "space_group": "R-3", "property": "refractive index and optical absorption", "method": {"name": "r²SCAN+U by independent particles, moved to HSE06's gap, without excitons, local fields, phonons or spin–orbit coupling", "program": "dft", "known_error": "We have no test on magnets, and in our tests on 54 other crystals with direct gaps over 1.2 eV, it missed the refractive index measured below the gap by 3% on average."}, "notes": ["In a magnet one shift for all transitions is crude, and those within an ion's own shell, which colour many such crystals, are missing.", "The onsets share the error of HSE06's gap. In our tests on 44 magnetic insulators of 3d metals, HSE06 missed the measured gap, mostly an edge of absorption, by 0.7 eV on average, and was usually too wide.", "The remaining notes are on the crystal's structure and ground state.", "In our tests on oxides of divalent Mn or Ni, the gap in r²SCAN with a U was mostly too narrow, by up to 1.8 eV.", "r²SCAN+U can choose the wrong magnetic order, or give one to a crystal that really has none."], "values": {"refractive_index_at_long_wavelengths": 1.97, "electronic_permittivity": 3.88, "refractive_index_at_589_nm": 2.0, "refractive_index_at_589_nm_by_polarisation": {"across c": 2.0, "along c": 2.01}, "birefringence_at_long_wavelengths": 0.004, "birefringence_at_589_nm": 0.008, "abbe_number": 41, "onset_of_direct_absorption_at_1_per_μm_eV": 5.13, "onset_above_band_gap_eV": 0.34, "onset_of_direct_absorption_at_10_per_μm_eV": 5.35, "direct_absorption_at_589_nm_per_μm": 0, "efficiency_of_an_ideal_solar_cell_0.5_μm_thick_by_direct_absorption_percent": 0.0}, "structure": {"cell": {"a": 4.929, "c": 13.74}, "sites": [["Ni", "6c", 0, 0, 0.1448], ["Ge", "6c", 0, 0, 0.3468], ["O", "18f", 0.0185, 0.3735, 0.9231]], "relaxed_in": "r²SCAN+U (U = 2.4 eV on Ni)", "starting_structure": "a calculated one from the Alexandria database"}, "ground_state": {"method": "r²SCAN+U", "program": "dft", "energy_above_hull_meV_per_atom": 25, "magnetic_order": "antiferromagnetic"}, "notes_on_the_results": {"notes": ["Every transition is moved up by 1.08 eV, which makes the least direct gap 4.87 eV, as in HSE06. The band gap in HSE06 is 4.79 eV, and without phonons nothing is absorbed between the two.", "The transition across r²SCAN+U's least direct gap is forbidden or nearly so: its Kane energy 2|p|²/m is under 0.01 eV. The first transition at that point whose mean Kane energy is 1 eV or more lies 0.21 eV higher.", "Some polarisation reaches 1 per μm at 5.09 eV, and at 5.18 eV all of them do, a spread of 0.09 eV. By axis, it is first reached at 5.18 eV across c and 5.09 eV along c.", "Up to 12 eV, the mean ε₂, smoothed, has peaks of 3.2 at 8.0 eV and 3.9 at 11.2 eV."]}, "run_times": {"this_property": ["HSE06 single point with band energies (20 atoms, 32 k-points, bands at 3 k-points, spin-polarised): 1.7 min on 16 vCPUs (Intel Xeon).", "r²SCAN+U single point with independent-particle optics, 2 runs (20 atoms, 256 k-points, spin-polarised): 18 s (1 k-point for the optics, 51 empty bands) and 16 min (68 empty bands) on 16 vCPUs (AMD EPYC).", "Together these used 4.9 vCPU-hours."]}}